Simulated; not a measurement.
{"formula": "Sr2Rh3IrSn4", "space_group": "P-4m2", "property": "Mössbauer parameters", "of": {"nucleus": "193Ir"}, "method": {"name": "r²SCAN", "program": "dft", "known_error": "These runs use's own PAW data, which differ from the ground state's."}, "notes": ["Spin–orbit coupling is left out, which can move the gradients at and beside Ir and Sn. In our tests it moved some heavy elements' by next to nothing, and Bi's in Bi₂Se₃ by over half."], "structure": {"cell": {"a": 4.52, "c": 10.843}, "sites": [["Sr", "2g", 0, 0.5, 0.2437], ["Rh", "1a", 0, 0, 0], ["Rh", "2g", 0, 0.5, 0.6295], ["Ir", "1b", 0.5, 0.5, 0], ["Sn", "1c", 0.5, 0.5, 0.5], ["Sn", "1d", 0, 0, 0.5], ["Sn", "2g", 0, 0.5, 0.8737]], "relaxed_in": "r²SCAN", "starting_structure": "a calculated one from the Alexandria database"}, "values": {"sites": {"Ir": {"isomer_shift_mm_per_s": -0.55, "quadrupole_splitting_mm_per_s": 1.11, "Vzz_1e21_V_per_m2": 7.17, "asymmetry": 0, "Vzz_axis": "along c"}}}, "ground_state": {"method": "r²SCAN", "program": "dft", "energy_above_hull_meV_per_atom": 12, "magnetic_order": "none"}, "notes_on_the_results": {"notes": ["The parameters are for atoms at rest. Velocities are for the γ ray of 73 keV. The splitting has the sign of eQVzz, for the ground level's tabulated quadrupole moment Q of +751 mb (Stone, IAEA, INDC(NDS)-0833, 2021).", "By Löwdin's projections in the DFT code, Ir's d orbitals hold 8.20 electrons, and dxy + dx²−y² − (dxz + dyz)/2 − dz² is −0.19, with z along the axis of Vzz. These counts move charge from anions to cations, so they compare only between sites with like neighbours, and to about 0.03 electron. A positive imbalance makes Vzz more positive, but uneven p orbitals, which aren't counted, often outweigh it.", "The isomer shift is against Ir metal, from the density at the nucleus by a straight line that is fitted to the measured shifts of 7 sites. So few sites make the known error itself unsure, and five of them are complex ions, which we calculated in salts of our own choice."]}, "run_times": {"this_property": ["r²SCAN single point with electric field gradients (10 atoms, 1,800 k-points): 91 s on 4 vCPUs (Intel Xeon).", "r²SCAN single point with electric field gradients on a coarser k-mesh as a check (10 atoms, 784 k-points): 2.1 min on 4 vCPUs (Intel Xeon).", "r²SCAN single point (10 atoms, 384 k-points): 42 s on 4 vCPUs (AMD EPYC).", "Together these used 17 vCPU-minutes."]}}